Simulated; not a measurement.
{"formula": "Ba5Bi2O10", "space_group": "Cc", "property": "point defect", "of": {"defect": "F on O's site", "site": ["O", "4a", 0.4463, 0.4184, 0.3729]}, "method": {"name": "HSE06 supercell at one k-point, with the atoms held where r²SCAN left them after a search in PBEsol, and corrected for its size", "program": "VASP 6.6.1, with our DFT code for the band gap and the permittivities, and pydefect 0.10.1 for the correction"}, "notes": ["Only the nearest neighbours are listed, so longer bonds may be left out.", "In such a compound of Bi, HSE06's gap may be too wide as well as too narrow, and the levels' depths err with it.", "The remaining notes are on the crystal's structure and ground state.", "The gap in r²SCAN is typically 20 to 30% too narrow, by our tests."], "caution": "Some of these results are doubtful; see the notes after them.", "structure": {"cell": {"a": 6.254, "b": 10.869, "c": 18.474, "beta": 88.55}, "sites": [["Ba", "4a", 0, 0.0088, 0], ["Ba", "4a", 0.0223, 0.0145, 0.7442], ["Ba", "4a", 0.0226, 0.3175, 0.8951], ["Ba", "4a", 0.0475, 0.3409, 0.3507], ["Ba", "4a", 0.505, 0.1685, 0.6235], ["Bi", "4a", 0.0241, 0.3473, 0.7042], ["Bi", "4a", 0.4951, 0.1716, 0.0416], ["O", "4a", 0.0899, 0.4811, 0.2439], ["O", "4a", 0.182, 0.2136, 0.4779], ["O", "4a", 0.2532, 0.3829, 0.6112], ["O", "4a", 0.2119, 0.2353, 0.0032], ["O", "4a", 0.2562, 0.2541, 0.7586], ["O", "4a", 0.2699, 0.1843, 0.2745], ["O", "4a", 0.3157, 0.067, 0.1256], ["O", "4a", 0.4463, 0.4184, 0.3729], ["O", "4a", 0.5182, 0.0174, 0.9781], ["O", "4a", 0.4655, 0.3077, 0.132]], "relaxed_in": "r²SCAN", "starting_structure": "a guess, made by putting other elements into another crystal's structure, and relaxing or resizing it with learned potentials"}, "values": {"host_band_gap_eV": 2.79, "stable_charges": null, "transition_levels": [{"charges": "+1/-1", "above_valence_band_eV": null, "below_conduction_band_eV": null}]}, "ground_state": {"method": "r²SCAN", "program": "our DFT code", "energy_above_hull_meV_per_atom": 5, "magnetic_order": "none"}, "notes_on_the_results": {"notes": ["Charges from +1 to −1 were calculated, in a supercell of 102 atoms whose images lie 10.8 Å apart. There, at one mean-value k-point, away from Γ, VASP relaxed 13 defect structures with PBEsol, and then, with r²SCAN, the best at each charge that the defect held. A relaxation stops, often at its first step in the second functional, once it is predicted to gain under 4 meV more in the first or 8 meV in the second, and that gain is counted. One that runs out of steps may have up to 50 meV left. The size correction (after Kumagai and Oba) uses a static permittivity of 18 to 23 by axis. Of three sites it is on the one that is lowest at a charge of +1, by 1.32 and 1.47 eV in PBEsol. Its other charges were started only there, and on another site its levels may differ. Of the ten sites that O has, only three were calculated.", "VASP then ran HSE06 on two of the defect's structures and on the perfect cell, with the atoms held. Those are the states that were stable in r²SCAN or might become so, and the hybrid hasn't tested any other charge. The valence-band top is the perfect cell's highest level, moved by r²SCAN's step from its k-point to the true top, and the gap of 2.8 eV is HSE06's by our DFT code. These values leave out spin–orbit coupling, which widens the ground state's gap by 0.02 eV.", "The study in r²SCAN has these doubts. At a charge of −1, but for the move of the conduction-band bottom to HSE06's, electrons are bound hardly more deeply than in the perfect crystal, if at all, and may lie on the host. So that charge isn't counted. Whether a charge more negative than 0 is stable isn't known, since that turns on an energy that this method can't give. The hybrid ran only on its structures, so a level beside a charge of −1 isn't settled here either.", "As the Fermi level rises through the gap, the defect's charge seems to go from +1 to −1. (+1/−1) isn't settled: at a charge of 0, the search for a trapped electron found only one that has at most a quarter of its orbital on any one atom, and whose depth this method can't give. Such a carrier can still be a small polaron that one atom shares with its neighbours. By r²SCAN or r²SCAN+rVV10, with the self-interaction taken out, most that we examined had over two thirds of their orbital on seven atoms. Whatever that state's energy, the charges +1 and −1 cross 1.95 eV above the valence-band top and 0.84 eV below the conduction-band bottom, so the donor level is at least that deep. The charge of −1 may not be stable at all, since the state at a charge of 0 may lie lower.", "Counting from the valence-band top, the study from r²SCAN's energies, in the same gap, has (+1/−1) unsettled at 2.07 eV. Not all of that study's levels are settled.", "At a charge of +1, it has 4 Ba at 2.68 to 2.92 Å and 1 O at 3.25 Å, where O had 4 Ba at 2.51 to 2.67 Å and 1 O at 3.34 Å. At a charge of −1, it has 4 Ba at 2.70 to 3.00 Å, where O had 4 Ba at 2.51 to 2.67 Å, and 3 O atoms have moved 0.6 to 0.8 Å off their sites.", "The remaining notes are on the crystal's structure and ground state.", "The crystal's relaxation moved far from the starting structure."], "on_the_method": {"known_error": "Twenty donors' levels were 0.13 eV from measured ones on average, but the eight deeper than 0.1 eV were 0.3 off and the worst 1.2."}}, "run_times": {"this_property": ["Our DFT code, r²SCAN single point (34 atoms, 16 k-points): 43 s on 4 vCPUs (Intel Xeon).", "Our DFT code, HSE06 single point with band energies (34 atoms, 16 k-points, bands at 1 k-point): 4.3 min on 32 vCPUs (Intel Xeon).", "Our DFT code, r²SCAN single point with band energies (34 atoms, 30 k-points, bands at 4 k-points): 26 s on 16 vCPUs (Intel Xeon).", "Our DFT code, r²SCAN DFPT Γ-point phonons, permittivity and Born charges with their ground state (34 atoms, 30 k-points, further k-points of its own for the field's response): 3.1 min on 16 vCPUs (AMD EPYC).", "pydefect, finite-size charge corrections, 19 runs: 3 to 6 s each on 4 vCPUs, summing to 61 s.", "Its runs, timed or not, include those on the perfect crystal, and the semilocal search for the defect's structures."]}}